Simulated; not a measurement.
{"formula": "CuWO3F2", "space_group": "P2_1/m", "property": "band gap", "method": {"name": "HSE06, without phonons or spin–orbit coupling, but for the values that name the coupling", "program": "dft", "known_error": "In our tests on nine magnetic oxides of copper, HSE06's gap was always wider than the measured one, by 1.4 eV on average."}, "notes": ["Whether the gap is direct is judged in the zone of the magnetic cell, which is twice as large as the crystal's primitive cell and folds its bands.", "Excitations within a partly filled d shell can absorb light far below this gap.", "That is with the moments along c, and is only an estimate, since a magnet's band edges may be other states in the two methods.", "The remaining notes are on the crystal's structure and ground state.", "r²SCAN can choose the wrong magnetic order, or give one to a crystal that really has none."], "values": {"band_gap_eV": 4.42, "gap_type": "indirect", "least_direct_gap_eV": 4.52, "band_gap_with_spin_orbit_eV": 4.4, "sizes_of_the_largest_moments_within_atomic_spheres_μB": {"Cu": 0.8}}, "structure": {"cell": {"a": 3.69, "b": 9.606, "c": 5.219, "beta": 106.03}, "sites": [["Cu", "2a", 0, 0, 0], ["W", "2e", 0.2136, 0.25, 0.5305], ["O", "2e", 0.7441, 0.25, 0.6144], ["O", "4f", 0.1244, 0.1094, 0.3081], ["F", "4f", 0.3414, 0.1105, 0.8558]], "relaxed_in": "r²SCAN", "starting_structure": "a calculated one from the Materials Project"}, "ground_state": {"method": "r²SCAN", "program": "dft", "energy_above_hull_meV_per_atom": 0, "band_gap_eV": 1.91, "band_gap_with_spin_orbit_eV": 1.9, "magnetic_order": "antiferromagnetic"}, "notes_on_the_results": {"notes": ["The gap with spin–orbit coupling is HSE06's, less the 0.02 eV that the coupling takes from the gap in r²SCAN on this structure."]}, "run_times": {"this_property": ["HSE06 single point with band energies (28 atoms, 24 k-points, bands at 2 k-points, spin-polarised): 4.2 min on 16 vCPUs (AMD EPYC)."]}}